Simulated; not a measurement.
{"formula": "K2PtTe2", "space_group": "Immm", "property": "band gap", "method": {"name": "HSE06, without phonons or spin–orbit coupling, but for the values that name the coupling", "program": "dft", "known_error": "In our tests on nine compounds of Pd, Pt or Ir without moments, none an oxide, fluoride or chloride, HSE06 missed the measured gap by 0.3 eV on average, either way."}, "notes": ["HSE06's band edges were sought on its k-mesh, at points where the ground state's bands lie at or near their edges, and where its own levels pointed to a narrower gap. So a place that symmetry doesn't fix is usually taken from those bands, and is only rough.", "The change that spin–orbit coupling makes to the gap is from HSE06 made self-consistent with it.", "Coordinates of k are in the reciprocal axes of the conventional cell."], "values": {"band_gap_eV": 1.52, "gap_type": "indirect", "valence_top_at": "Γ", "conduction_bottom_at": "near k = (0.26, 0.5, 0.04)", "least_direct_gap_eV": 2.2, "least_direct_gap_at": "near k = (0.23, 0.5, 0.05)", "band_gap_with_spin_orbit_eV": 1.39, "least_direct_gap_with_spin_orbit_eV": 2.05}, "structure": {"cell": {"a": 3.968, "b": 7.862, "c": 10.181}, "sites": [["K", "4i", 0, 0, 0.2946], ["Pt", "2b", 0, 0.5, 0.5], ["Te", "4g", 0, 0.2234, 0]], "relaxed_in": "r²SCAN+rVV10", "starting_structure": "a calculated one from the Materials Project"}, "ground_state": {"method": "r²SCAN+rVV10", "program": "dft", "energy_above_hull_meV_per_atom": 0, "band_gap_eV": 1.0, "band_gap_with_spin_orbit_eV": 0.96, "magnetic_order": "none"}, "run_times": {"this_property": ["HSE06 single point with band energies, 2 runs (5 atoms): 11 s (45 k-points, bands at 3 k-points) and 23 s (135 k-points, bands at 7 k-points) on 16 vCPUs (AMD EPYC).", "HSE06+SOC single point with band energies (5 atoms, 45 k-points, bands at 3 k-points): 48 s on 16 vCPUs (AMD EPYC).", "Together these used 22 vCPU-minutes."]}}